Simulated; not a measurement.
{"formula": "Ag3TaF8", "space_group": "C222", "property": "refractive index and optical absorption", "method": {"name": "r²SCAN+rVV10 by independent particles, moved to HSE06's gap, without excitons, local fields, phonons or spin–orbit coupling", "program": "dft", "known_error": "In our tests on 54 crystals with direct gaps over 1.2 eV, it missed the refractive index measured below the gap by 3% on average, while Abbe numbers were about a quarter too high, and absorption near the edge was often only half the measured."}, "notes": ["The onsets share the error of HSE06's gap. In our tests on nine compounds of Cu with an early transition metal, HSE06 was usually too wide, by 0.3 eV on average, and in two such oxides of Ag it was within 0.25.", "The remaining notes are on the crystal's structure and ground state.", "r²SCAN+rVV10 puts Cu's and Ag's filled d levels too high, so such a compound's gap is typically 1 to 2 eV too narrow, and can close."], "caution": "The crystal's structure or ground state is in some doubt; see the notes after the results.", "structure": {"cell": {"a": 5.731, "b": 7.6, "c": 9.123}, "sites": [["Ag", "2a", 0, 0, 0], ["Ag", "4k", 0.25, 0.25, 0.8046], ["Ta", "2d", 0, 0, 0.5], ["F", "4g", 0, 0.2771, 0], ["F", "4h", 0, 0.2487, 0.5], ["F", "8l", 0.2298, -0.0018, 0.6526]], "relaxed_in": "r²SCAN+rVV10", "starting_structure": "a calculated one from the Alexandria database"}, "values": {"refractive_index_at_long_wavelengths": 1.63, "electronic_permittivity": 2.65, "refractive_index_at_589_nm": 1.65, "refractive_index_at_589_nm_by_polarisation": {"along a": 1.64, "along b": 1.65, "along c": 1.68}, "birefringence_at_long_wavelengths": 0.043, "birefringence_at_589_nm": 0.04, "abbe_number": 32, "onset_of_direct_absorption_at_1_per_μm_eV": 3.52, "onset_above_band_gap_eV": 0.12, "onset_of_direct_absorption_at_10_per_μm_eV": 5.27, "direct_absorption_at_589_nm_per_μm": 0, "efficiency_of_an_ideal_solar_cell_0.5_μm_thick_by_direct_absorption_percent": 1.2}, "ground_state": {"method": "r²SCAN+rVV10", "program": "dft", "energy_above_hull_meV_per_atom": 161, "magnetic_order": "none"}, "notes_on_the_results": {"notes": ["Every transition is moved up by 1.45 eV, which makes the least direct gap 3.40 eV, as in HSE06. That is also its band gap.", "The transition across r²SCAN+rVV10's least direct gap, at Γ, is weak: its Kane energy 2|p|²/m is 0.12 eV, as a mean over polarisations (0.35 along a, 0.00 along b and 0.00 along c). No transition at that point up to 3.0 eV higher has a mean Kane energy of 1 eV.", "Some polarisation reaches 1 per μm at 3.42 eV, and at 4.64 eV all of them do, a spread of 1.22 eV. By axis, it is first reached at 3.42 eV along a, 4.64 eV along b and 4.42 eV along c.", "Up to 10 eV, the mean ε₂, smoothed by 0.1 eV, has peaks of 1.0 at 6.3 eV, 1.4 at 7.2 eV and 3.8 at 9.1 eV.", "Spin–orbit coupling, which is left out, narrows the band gap by 0.08 eV, but hardly changes the least direct one.", "The remaining notes are on the crystal's structure and ground state.", "The crystal's relaxation moved far from the starting structure.", "The crystal's strongest bonds, judged by their lengths, formed layers before its relaxation, and now form a three-dimensional network.", "The crystal lies 161 meV per atom above another structure of this formula, one built by analogy with a form of Na₃TaF₈, in space group C2/c."]}, "run_times": {"this_property": ["HSE06 single point with band energies (12 atoms, 63 k-points, bands at 7 k-points): 23 s on 16 vCPUs (AMD EPYC).", "r²SCAN+rVV10 single point with independent-particle optics (12 atoms, 96 k-points, 48-point k-mesh for the optics, 109 bands, k·p interpolation between the k-points): 61 s on 4 vCPUs (AMD EPYC).", "r²SCAN+rVV10 single point with independent-particle optics (12 atoms, 96 k-points, 1 k-point for the optics, 24 empty bands): 27 s on 4 vCPUs (AMD EPYC).", "Together these used 12 vCPU-minutes."]}}